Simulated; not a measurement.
{"property": "capture of carriers at a defect's level", "host": "4H-SiC", "formula": "SiC", "space_group": "P6_3mc", "defect": "N on a site of C next to an interstitial O", "symbol": "N_C–O_i", "level": "(0/-1)", "lies_on": "the quasi-cubic site of C", "method": "Every value is calculated by DFT, and not measured, in our plane-wave PAW DFT code. Each is under its method's name: the screened hybrid HSE06; DD-r²SCAN, which is r²SCAN with a share of 1/ε∞ = 0.151 of unscreened exact exchange; the middle-range hybrid HISS; or plain r²SCAN, whose gap is too narrow. The cell has 160 sites, on r²SCAN's lattice, with a shifted 2×2×2 k-mesh and smooth cutoffs centred on 510 eV (HSE06 and HISS) and 540 eV (DD-r²SCAN and r²SCAN). Each charge's start came from a search of many sites, shapes and spins in r²SCAN and HSE06, on an earlier build. HSE06 relaxed those starts. To find two states that a downhill path joins, one charge's structure is then given the other charge and relaxed. Each method relaxed both states at those spins, and followed each along the line through the minima, with closed shells kept unpolarised. Lower electronic states were searched for at both minima's structures, and not at the other points. The points take a looser SCF tolerance than the default, which moved a test's energy by under 0.2 meV. Where the carrier leaves its orbital on the defect, the difference of the two curves is extended as a straight line. Levels have Kumagai and Oba's correction (Phys. Rev. B 89, 195205), and count from that method's own band edges. The ions beyond the cell are added, as a second vibration that a point charge displaces, to the relaxation energies, Huang–Rhys factors, light, barriers and cross-sections. Cross-sections follow Alkauskas, Yan and Van de Walle (Phys. Rev. B 90, 075202), on each method's anharmonic curves. All take HSE06's electron–phonon coupling with the bands within 26 meV of the edge, uncorrected for the cell's charge, and a point charge's Sommerfeld factor at HSE06's harmonic mean mass. That analysis is by our own code. There is no spin–orbit coupling, dispersion term, vibrational entropy or narrowing of the gap by vibrations.", "lab_check": {"result": "This kind missed most of the marks that were set before it was compared with measurements. Only its levels passed. The figures are HSE06's, mostly for Si, Ge and GaN, and no gate oxide or silicon nitride was checked.", "levels": "Passed in HSE06 and DD-r²SCAN, and missed in the other two. 55 of 57 were found, and missed by 0.13 eV on average (10% of the gap), and by up to 0.67. DD-r²SCAN's missed by 0.13, HISS's by 0.18 and r²SCAN's by 0.28. Differences within a host missed by 0.14 eV, which is 90% of their mean size, though those over 0.2 eV had the right sign in 93% of pairs. The only three in oxides (Ga₂O₃ and ZnO) were all about 0.4 eV too shallow (34 to 71% of their depth). HSE06's gaps of GaN and AlN are 8% too narrow, and the other hybrids' 5 to 16% too wide. Oxides' gaps may be further off.", "relaxation_energies": "Missed. 20 were too large by 0.17 eV on average (53% of the measured mean), as an offset and not a factor, and the other hybrids' were larger still. In GaN about 0.07 eV of that comes from how the measured ones are defined. Changes within a host were good to 28%, and those over 0.1 eV had the right sign in 96% of pairs. Ten phonon energies were 37% too low, largely as they leave out the ions beyond the cell.", "light": "Missed. All 16 energies were too low, by 0.45 eV on average (17%; DD-r²SCAN's missed by 12% and HISS's by 11%) and by up to 1.3 in ZnO, though changes over 0.2 eV within a host all had the right sign. Ten widths in GaN were within 11% on average, but their order was unreliable.", "cross_sections": "Missed badly. 30 of 44 got a value. The 16 that release under three times their relaxation energy were off by a median factor of 10, and by up to 10⁵. The other 14 were off by a median factor of about 6,000, and by up to 10¹⁰ or more, nearly all too low, as were all 7 at attractive centres.", "barriers": "Missed. The cross-sections' own had a value for only 11, which missed by 0.02 eV on average, or as much as their size. Of the 16 classical barriers on the curves, 8 were under 0.1 eV, and the rest were 0.12 to 2.3 eV. So a high barrier or a small cross-section here doesn't show that the real capture is slow."}, "known_error": "A random sample, of 69 levels of 25 defects, was repeated in HSE06 in a cell about twice as large, at one k-point. In gaps over 2 eV the levels moved by 0.3% of the gap on average, the relaxation energies by 1.5% of their mean and the barriers by 5% of theirs. In narrower gaps those were 1.3%, 7% and 27%, the last mostly in a few cases. Cross-sections typically moved under twofold, but at worst by over 10⁵ (in Ge). By the later, fuller set of those repeats, about one in nine distances between the minima, and one in seven Huang–Rhys factors, moved by 10% or more. Searching 26 crossings in all coordinates changed their barriers by about 20% of their mean, and lowered 5 by over 0.1 eV. In a small cell, VASP's HSE06 repeated 172 sums of the two relaxation energies to 0.3% of their mean in the wider gaps, and to 0.5% in the narrower. In one more it ended in another electronic state, and was 55% higher. A barrier that rests on an extended curve is rough. Searching 61 defects again, with three times the random moves, found a lower state at 7 of their 183 stable charges (4%).", "definitions": "Q is the mass-weighted distance along the straight line from the higher charge's minimum (x = 0) to the lower's (x = 1). A charge's relaxation energy is its energy at the other's structure above its own minimum. Its phonon energy is from the cell's curvature along Q about that minimum, and its Huang–Rhys factor counts the phonons in its relaxation. A barrier on the curves is the least classical energy at which the two states meet, with the carrier at its band's edge. Tunnelling or a crossing off the line can make a real activation energy far lower, and a repulsive centre's field adds to it. Marcus's is (released − λ)²/4λ, for the mean relaxation energy λ, where the two are within twofold. A capture is inverted if it releases more than the final charge's relaxation energy. Light's energies are vertical ones, between the level and that band's edge. They're given where they lie in the gap and both charges keep the carrier on the defect, and don't show that it glows. A width is at half height, for a Gaussian. It takes one vibration along the line for all those in the cell, and so is narrower than they would give wherever soft and stiff ones both take part. A cross-section is for direct capture by many phonons alone, into one final structure, and is the coefficient over √(3kT/m), with the density-of-states mass. It leaves out capture through excited or hydrogen-like states, other vibrations, Auger capture and light, so a real one can be far larger. The carrier is taken to be in its band, though many oxides trap holes by themselves. A host's atom between the sites, with an empty site beside it, has sometimes just swung aside by about 1 Å, with its bonds whole. A small v is a vacancy.", "notes_with_values_in_HSE06_unless_they_name_another_method": ["Some of these results are doubtful; see the notes after them."], "band_gap_eV": {"HSE06": 3.14, "DD-r²SCAN": 3.5, "HISS": 3.68, "r²SCAN": 2.61}, "level_above_valence_band_eV": {"HSE06": 0.57, "DD-r²SCAN": 0.75, "HISS": 0.86, "r²SCAN": 0.3}, "distance_between_the_minima_u½Å": {"HSE06": 1.35, "DD-r²SCAN": 2.01, "HISS": 2.37, "r²SCAN": 1.16}, "longest_move_of_an_atom_Å": {"HSE06": 0.17, "DD-r²SCAN": 0.25, "HISS": 0.29, "r²SCAN": 0.13}, "part_of_each_relaxation_energy_from_ions_beyond_the_cell_eV": 0.09, "states": [{"charge": 0, "net_spin_μB": 1, "structure_in_HSE06": "One O lies between the sites, with 3 Si at 1.70 to 1.79 Å and 1 C at 2.09 Å. One N lies on a 4-fold site of C, with 4 Si at 1.79 to 2.02 Å and 1 O at 2.24 Å. Those two atoms are 2.24 Å apart.", "relaxation_is_a_rough_one_from_an_extended_curve_in": "r²SCAN", "relaxation_energy_eV": {"HSE06": 0.46, "DD-r²SCAN": 0.51, "HISS": 0.76, "r²SCAN": 0.42}, "phonon_energy_meV": {"HSE06": 51, "DD-r²SCAN": 37, "HISS": 35, "r²SCAN": 47}, "Huang_Rhys_factor": {"HSE06": 8.0, "DD-r²SCAN": 12.0, "HISS": 20.0, "r²SCAN": 7.8}}, {"charge": -1, "net_spin_μB": 0, "structure_in_HSE06": "One O lies between the sites, with 3 Si at 1.68 to 1.77 Å. One N lies on a 4-fold site of C, with 4 Si at 1.77 to 2.06 Å and 1 O at 2.23 Å. Those two atoms are 2.23 Å apart.", "relaxation_energy_eV": {"HSE06": 0.9, "DD-r²SCAN": 1.37, "HISS": 1.69, "r²SCAN": 0.7}, "phonon_energy_meV": {"HSE06": 62, "DD-r²SCAN": 63, "HISS": 64, "r²SCAN": 62}, "Huang_Rhys_factor": {"HSE06": 14.0, "DD-r²SCAN": 21.0, "HISS": 26.0, "r²SCAN": 10.0}}], "electron_capture": {"reaction": "N_C–O_i(0) + e⁻ → N_C–O_i(-1)", "centre": "neutral", "energy_released_eV": {"HSE06": 2.57, "DD-r²SCAN": 2.76, "HISS": 2.82, "r²SCAN": 2.31}, "Marcus's_barrier_eV": {"HSE06": 1.31, "r²SCAN": 1.36}, "emitted_light_eV": {"HSE06": 1.67, "DD-r²SCAN": 1.39, "HISS": 1.13, "r²SCAN": 1.61}, "its_width_at_0_K_eV": {"HSE06": 0.61, "DD-r²SCAN": 0.64, "HISS": 0.65, "r²SCAN": 0.56}, "absorbed_light_that_frees_the_carrier_eV": {"HSE06": 3.03, "DD-r²SCAN": 3.27, "HISS": 3.59}, "direct_multiphonon_cross_section_at_300_K_cm²": {"HSE06": 9.8e-21, "DD-r²SCAN": 9.1e-19, "r²SCAN": 5.6e-21}, "its_range_among_the_hybrids_in_decades": 2.0, "in_HSE06": {"coupling_eV_per_u½Å": 0.022, "coupling_taken_at": "N_C–O_i(-1)", "Sommerfeld_factor_at_300_K": 1.0, "coefficient_at_300_K_cm³_per_s": 1.9e-13, "cross_section_cm²": {"150 K": 3.1e-21, "450 K": 4.6e-20}, "its_activation_energy_near_300_K_eV": 0.08}}, "hole_capture": {"reaction": "N_C–O_i(-1) + h⁺ → N_C–O_i(0)", "centre": "attractive", "energy_released_eV": {"HSE06": 0.57, "DD-r²SCAN": 0.75, "HISS": 0.86, "r²SCAN": 0.3}, "barrier_rests_on_an_extended_curve_in": "HSE06, DD-r²SCAN, HISS and r²SCAN", "barrier_on_the_curves_eV": {"HSE06": 0.02, "DD-r²SCAN": 0.01, "HISS": 0.0, "r²SCAN": 0.01}, "Marcus's_barrier_eV": {"HSE06": 0.0, "r²SCAN": 0.03}, "emitted_light_eV": {"HSE06": 0.11, "DD-r²SCAN": 0.23, "HISS": 0.09}, "absorbed_light_that_frees_the_carrier_eV": {"HSE06": 1.47, "DD-r²SCAN": 2.12, "HISS": 2.55, "r²SCAN": 1.0}, "doubts_on_the_cross_section": "An attractive centre often captures much faster through its hydrogen-like states.", "direct_multiphonon_cross_section_at_300_K_cm²": {"HSE06": 4.2e-15, "DD-r²SCAN": 8.6e-15, "r²SCAN": 2.5e-15}, "its_range_among_the_hybrids_in_decades": 0.3, "in_HSE06": {"coupling_eV_per_u½Å": 0.007, "coupling_taken_at": "N_C–O_i(0)", "Sommerfeld_factor_at_300_K": 13.0, "coefficient_at_300_K_cm³_per_s": 3.8e-08, "cross_section_cm²": {"150 K": 8.2e-15, "450 K": 2.9e-15}, "its_activation_energy_near_300_K_eV": -0.02}}, "agreement_between_methods": {"the_level_lies": {"in the gap's lower half": "HSE06, DD-r²SCAN, HISS and r²SCAN"}, "the_lower_barrier_on_the_curves_is": {"the hole's": "HSE06, DD-r²SCAN, HISS and r²SCAN"}, "the_electron's_capture_is": {"inverted": "HSE06, DD-r²SCAN, HISS and r²SCAN"}, "the_hole's_capture_is": {"inverted": "HSE06, DD-r²SCAN and HISS", "not inverted": "r²SCAN"}, "range_of_λ_among_the_hybrids_as_percent_of_its_mean": 58}, "atoms_in_HSE06": {"orbital_that_takes_the_carrier": "By Löwdin's projections at x = 0.5 and one k-point, which can make like atoms differ, it has 32% on C1 (mostly p), 23% on O1 (mostly p) and 5% on C5 (mostly p), and 6% on the half of the atoms that is furthest from the defect.", "bonds_and_near_distances_that_change_most_Å_from_0_to_-1": ["O1–C1 2.09 → 2.27", "Si2–C1 2.083 → 1.948", "Si3–O1 1.790 → 1.683", "Si2–C7 1.923 → 1.988", "Si3–N1 2.005 → 2.064", "Si1–C6 1.897 → 1.946", "Si6–C1 1.853 → 1.810"], "columns": "atom | place at x = 0, in Å from the defect's middle | move to x = 1, in Å | moments at x = 0 and 1, in μB | Bader charges likewise", "nearest_atoms": ["O1 | -0.83 0.54 0.52 | 0.03 -0.15 0.08 | 0.24 0.00 | -1.59 -1.76", "N1 | 0.83 -0.54 -0.52 | 0.02 -0.01 -0.03 | 0.00 0.00 | -2.34 -2.33", "Si1 | 0.66 1.32 0.25 | -0.10 0.00 -0.01 | 0.03 0.00 | 2.94 2.93", "Si2 | -2.42 1.24 0.24 | 0.12 0.01 -0.02 | 0.05 0.00 | 2.87 2.90", "Si3 | -0.91 -1.22 0.20 | -0.01 -0.03 0.04 | 0.01 0.00 | 2.92 2.93", "Si4 | 2.25 -1.37 0.19 | -0.01 0.01 -0.01 | 0.00 0.00 | 2.93 2.93", "Si5 | 0.70 -0.48 -2.33 | 0.00 0.00 0.00 | 0.00 0.00 | 2.93 2.93", "C1 | -0.83 2.35 -0.52 | -0.05 0.02 0.02 | 0.34 0.00 | -2.38 -2.83", "C2 | -2.57 -0.53 -0.49 | 0.01 0.00 -0.01 | 0.00 0.00 | -2.83 -2.83", "C3 | 0.73 1.36 2.15 | -0.01 0.00 0.01 | 0.01 0.00 | -2.81 -2.81", "C4 | -2.47 1.35 2.14 | 0.02 -0.01 0.00 | 0.01 0.00 | -2.82 -2.82", "C5 | -0.87 -1.34 2.11 | -0.01 -0.07 0.04 | 0.04 0.00 | -2.79 -2.81", "C6 | 2.20 2.19 -0.42 | -0.03 0.00 0.01 | 0.00 0.00 | -2.85 -2.83", "Si6 | -0.88 4.04 0.24 | 0.00 0.00 -0.05 | 0.05 0.00 | 2.87 2.88", "C7 | -3.95 2.21 -0.42 | 0.01 -0.01 0.01 | 0.02 0.00 | -2.83 -2.83"]}, "curves_in_HSE06": {"columns": "x | Q in u½Å | the cell's energy in eV above its own minimum, of N_C–O_i(0) | of N_C–O_i(-1). Brackets mark a point that the curve leaves out, as one charge's electrons are changing their state there or before it, and a dash one that wasn't obtained.", "points": ["-2.08 | -2.81 | 2.434 | (5.399)", "-1.50 | -2.02 | 1.382 | (4.378)", "-0.99 | -1.33 | 0.605 | 3.007", "-0.51 | -0.69 | 0.159 | 1.808", "0.00 | 0.00 | 0.000 | 0.812", "0.25 | 0.34 | 0.034 | 0.462", "0.50 | 0.67 | 0.127 | 0.207", "0.75 | 1.01 | 0.255 | 0.052", "1.00 | 1.35 | 0.373 | 0.000", "1.41 | 1.90 | (0.603) | 0.144", "1.83 | 2.47 | – | 0.607", "2.26 | 3.04 | – | 1.408", "2.69 | 3.63 | – | 2.611"]}, "host_crystal": {"primitive_cell_Å": ["3.0779 0.0000 0.0000", "-1.5390 2.6655 0.0000", "0.0000 0.0000 10.0772"], "supercell_matrix": [[0, 4, 0], [2, -1, -1], [-5, -2, 0]], "nearest_image_Å": 12.3, "means_over_directions_in_r²SCAN": {"optical_permittivity": 6.64, "static_permittivity": 10.0, "mean_longitudinal_optical_phonon_meV": 121}, "masses_of_one_band_and_valley_in_HSE06": {"electron": {"density_of_states": 0.35, "harmonic_mean": 0.34}, "hole": {"density_of_states": 1.6, "harmonic_mean": 0.68}}}, "notes_on_the_results": {"notes_with_values_in_HSE06_unless_they_name_another_method": ["This N_C–O_i(0) lies 0.51 eV above the lowest that was found at that charge, and so is metastable. The level between the two charges' lowest states is at 1.08 eV from the valence band's edge.", "N_C–O_i(0) is never the lowest charge (a negative U), by at least 0.82 eV: +1 and -1 are equal at 1.90 eV from the valence band's edge, though their lowest states and its own aren't all on one kind of site.", "In DD-r²SCAN and HISS the carrier changes its orbital on the defect between the minima. The curves keep to one orbital, so barriers beyond that change are less sure.", "In HISS an atom ended over 0.25 Å from its start, so the values are for another structure than HSE06's."]}, "run_times": ["HSE06 relaxation and search for lower electronic states in our DFT code, 4 runs (161 atoms): 26 to 45 s each on one H100.", "HSE06 in our DFT code: both charges' relaxations, the points of both curves, and the searches for lower electronic states (161 atoms): 213 s on one H100.", "HSE06 relaxation of the perfect supercell, and band edges in the primitive cell, in our DFT code (160 atoms): 17 s on one H200.", "HSE06 electron–phonon couplings with the band edges in our DFT code (161 atoms): 141 s on one H100.", "DD-r²SCAN in our DFT code: both charges' relaxations, the points of both curves, and the searches for lower electronic states (161 atoms): 335 s on one H100.", "DD-r²SCAN relaxation of the perfect supercell, and band edges in the primitive cell, in our DFT code (160 atoms): 22 s on one H200.", "HISS in our DFT code: both charges' relaxations, the points of both curves, and the searches for lower electronic states (161 atoms): 296 s on one H100.", "HISS relaxation of the perfect supercell, and band edges in the primitive cell, in our DFT code (160 atoms): 24 s on one H200.", "r²SCAN in our DFT code: both charges' relaxations, the points of both curves, and the searches for lower electronic states (161 atoms): 1,352 s on 32 vCPUs (Intel Xeon 6975P-C).", "r²SCAN relaxation of the perfect supercell, and band edges in the primitive cell, in our DFT code (160 atoms): 27 s on 32 vCPUs (AMD EPYC)."]}